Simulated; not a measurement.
{"formula": "C9H7AgN2", "space_group": "P2_1", "property": "band gap", "method": {"name": "HSE06, without phonons or spin–orbit coupling, but for the values that name the coupling", "program": "dft", "known_error": "In our tests on 80 compounds of Cu or Ag, HSE06 missed the measured gap by 0.35 eV on average, and was usually too narrow."}, "notes": ["Coordinates of k are in the reciprocal axes of the conventional cell."], "structure": {"cell": {"a": 9.782, "b": 6.649, "c": 12.36, "beta": 102.23}, "sites": [["Ag", "2a", 0.0096, -0.0092, 0.3781], ["Ag", "2a", 0.0511, 0.0185, 0.8836], ["C", "2a", 0.013, 0.0152, 0.1258], ["C", "2a", 0.0429, 0.0083, 0.6285], ["C", "2a", 0.1378, 0.543, 0.9105], ["C", "2a", 0.1615, 0.4717, 0.3329], ["C", "2a", 0.1748, 0.4457, 0.445], ["C", "2a", 0.1925, 0.0442, 0.6396], ["C", "2a", 0.2141, 0.6477, 0.8444], ["C", "2a", 0.2097, 0.4721, 0.0135], ["C", "2a", 0.2205, 0.9902, 0.2301], ["C", "2a", 0.2327, 0.9841, 0.1214], ["C", "2a", 0.2621, 0.1852, 0.7159], ["C", "2a", 0.2685, 0.942, 0.5725], ["C", "2a", 0.3563, 0.6834, 0.8811], ["C", "2a", 0.3511, 0.5107, 0.0507], ["C", "2a", 0.4024, 0.2287, 0.7219], ["C", "2a", 0.409, 0.9852, 0.5789], ["C", "2a", 0.4255, 0.6172, 0.9852], ["C", "2a", 0.476, 0.1305, 0.6526], ["N", "2a", 0.0244, 0.5118, 0.2871], ["N", "2a", 0.0454, 0.4695, 0.4689], ["N", "2a", 0.082, 0.01, 0.2323], ["N", "2a", 0.1019, 0.0004, 0.056], ["H", "2a", 0.1612, 0.7026, 0.7637], ["H", "2a", 0.155, 0.3825, 0.0642], ["H", "2a", 0.2049, 0.2647, 0.7689], ["H", "2a", 0.2177, 0.8254, 0.5166], ["H", "2a", 0.2384, 0.4582, 0.2825], ["H", "2a", 0.2657, 0.4117, 0.5086], ["H", "2a", 0.3, 0.9835, 0.3053], ["H", "2a", 0.3243, 0.9696, 0.0865], ["H", "2a", 0.4117, 0.7657, 0.8279], ["H", "2a", 0.4036, 0.4568, 0.1315], ["H", "2a", 0.4538, 0.3408, 0.7803], ["H", "2a", 0.4148, 0.6656, 0.343], ["H", "2a", 0.4667, 0.904, 0.5267], ["H", "2a", 0.4642, 0.1489, -0.0152]], "relaxed_in": "r²SCAN+rVV10", "starting_structure": "a measured one from the Crystallography Open Database"}, "values": {"band_gap_eV": 3.78, "gap_type": "direct", "valence_top_at": "zone-boundary point k = (0.5, 0, 0)", "conduction_bottom_at": "zone-boundary point k = (0.5, 0, 0)", "least_direct_gap_eV": 3.78, "band_gap_with_spin_orbit_eV": 3.78}, "ground_state": {"method": "r²SCAN+rVV10", "program": "dft", "energy_above_hull_meV_per_atom": 214, "band_gap_eV": 3.08, "magnetic_order": "none"}, "notes_on_the_results": {"notes": ["The valence bands are as high at the zone-boundary point k = (0.5, 0, −0.5), to within 0.01 eV.", "Spin–orbit coupling doesn't change the gap in r²SCAN on this structure, and so is taken not to change HSE06's.", "The remaining notes are on the crystal's structure and ground state.", "Its volume ends 9% smaller than in the measured structure from which it began. The calculation leaves out thermal and zero-point expansion."]}, "run_times": {"this_property": ["HSE06 single point with band energies (76 atoms, 8 k-points, bands at 5 k-points): 50 s on 32 vCPUs (AMD EPYC).", "r²SCAN single point, 2 runs (76 atoms): 14 s (18 k-points) and 25 s (48 k-points) on 16 vCPUs (AMD EPYC).", "r²SCAN single point with band energies, 3 runs (76 atoms, 18 k-points): from 25 s (bands at 10 k-points) to 39 s (bands at 38 k-points) on 16 vCPUs (AMD EPYC), summing to 1.7 min.", "r²SCAN+SOC single point with band energies (76 atoms, 18 k-points, with a search for the band edges over many further k-points): 6.5 min on 16 vCPUs (AMD EPYC).", "Together these used 2.8 vCPU-hours.", "Of these, the runs added for a study of the band edges with spin–orbit coupling (methods run: r²SCAN, r²SCAN+SOC) used 2.3 vCPU-hours.", "A calculation may also rest on runs that weren't added for it."]}}